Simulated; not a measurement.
{"formula": "Cs2NpBr6", "space_group": "Fm-3m", "property": "altermagnetism and spin splitting", "method": {"name": "r²SCAN+U (U = 1 eV on Np)", "program": "dft", "known_error": "Its classing of a given order agreed with a second analysis for all 137 antiferromagnets in our tests, so it is as sure as the calculated order and structure."}, "notes": ["The values leave out spin–orbit coupling.", "The remaining notes are on the crystal's structure and ground state.", "One compound that might be among its lowest competing phases, CsNp₂Br₇ (structure by analogy, space group Pnma, with 40 atoms in its primitive cell), went uncalculated, so the energy above the hull may be too low.", "The moments on neptunium are the spins alone, without the orbital moment, which opposes the spin and is usually as large or larger. The real moments on neptunium, and their order, may be quite different, or they may vanish.", "With spin–orbit coupling a gap in r²SCAN+U is usually too narrow, so it needn't be nearer the real one than the gap without.", "r²SCAN+U can choose the wrong magnetic order, or give one to a crystal that really has none."], "values": {"is_altermagnet": false, "largest_spin_moment_within_a_sphere_μB": 2.98}, "structure": {"cell": {"a": 11.193}, "sites": [["Cs", "8c", 0.25, 0.25, 0.25], ["Np", "4a", 0, 0, 0], ["Br", "24e", 0.2473, 0, 0]], "relaxed_in": "r²SCAN+U (U = 1 eV on Np)", "starting_structure": "a calculated one from the Materials Project"}, "ground_state": {"method": "r²SCAN+U", "program": "dft", "energy_above_hull_meV_per_atom": 0, "magnetic_order": "antiferromagnetic"}, "notes_on_the_results": {"notes": ["In the calculated order, spins are opposed in 2/3 of the Np–Np pairs at 7.91 Å and in none at 11.19 Å. The real crystal's pattern can be another.", "It isn't an altermagnet, since a translation takes one spin's atoms to the other's, which makes the two spins' bands the same at every k-point. None of the orders that were searched is one.", "The remaining notes are on the crystal's structure and ground state.", "The crystal's relaxation began in space group I4/mmm with 9 atoms in the primitive cell, and ended within 0.03 Å of the higher symmetry of space group Fm-3m.", "The spins lie 7.9 Å or more apart and hardly couple, so they would be paramagnetic at all but the lowest temperatures."]}}